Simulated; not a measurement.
{"formula": "(C4H4N2)(C4H4O4)", "space_group": "P-1", "property": "refractive index and optical absorption", "method": {"name": "r²SCAN+rVV10 by independent particles, moved to HSE06's gap, without excitons, local fields, phonons or spin–orbit coupling", "program": "dft", "known_error": "In our tests on three crystals of molecules or rare-gas atoms the refractive index was 6 to 9% too high, partly because their relaxed cells are denser than the measured ones."}, "notes": ["Local fields, which are strong in a molecule or a molecular ion, would lower the index most along its bonds, and can halve the birefringence, though they hardly changed a carbonate's.", "The onsets rest on HSE06's gap, which is too narrow in such crystals, and leave out excitons, which lower a real edge and so take back much of that error, or reverse it. In our two tests, that gap lay 0.3 and 0.4 eV above the measured edge of absorption.", "Coordinates of k are in the reciprocal axes of the conventional cell.", "The remaining notes are on the crystal's structure and ground state.", "In a crystal of molecules, the gap in r²SCAN+rVV10 was typically 35 to 45% narrower than by G₀W₀ in our tests."], "structure": {"cell": {"a": 5.031, "b": 6.093, "c": 6.654, "alpha": 85.35, "beta": 83.62, "gamma": 85.47}, "sites": [["C", "2i", 0.0281, 0.1051, 0.4803], ["C", "2i", 0.1066, 0.6954, 0.9892], ["C", "2i", 0.1328, 0.3422, 0.8922], ["C", "2i", 0.2805, 0.1636, 0.3587], ["H", "2i", 0.1087, 0.7614, 0.4636], ["H", "2i", 0.1984, 0.8515, 0.9805], ["H", "2i", 0.2445, 0.2147, 0.8069], ["H", "2i", 0.4961, 0.4074, 0.2703], ["O", "2i", 0.3233, 0.3745, 0.3622], ["O", "2i", 0.4301, 0.0316, 0.2637], ["N", "2i", 0.2374, 0.5377, 0.8814]], "relaxed_in": "r²SCAN+rVV10", "starting_structure": "a measured one from the Crystallography Open Database"}, "values": {"refractive_index_at_long_wavelengths": 1.72, "electronic_permittivity": 2.95, "refractive_index_at_589_nm": 1.75, "refractive_index_at_589_nm_by_polarisation": {"at 36° from c": 1.47, "at 48° from a": 1.83, "at 20° from b": 1.93}, "birefringence_at_long_wavelengths": 0.417, "birefringence_at_589_nm": 0.46, "abbe_number": 27, "onset_of_direct_absorption_at_1_per_μm_eV": 4.47, "onset_above_band_gap_eV": 0.08, "onset_of_direct_absorption_at_10_per_μm_eV": 4.97, "direct_absorption_at_589_nm_per_μm": 0, "efficiency_of_an_ideal_solar_cell_0.5_μm_thick_by_direct_absorption_percent": 0.0}, "ground_state": {"method": "r²SCAN+rVV10", "program": "dft", "energy_above_hull_meV_per_atom": 248, "magnetic_order": "none"}, "notes_on_the_results": {"notes": ["Every transition is moved up by 1.22 eV, which makes the least direct gap 4.45 eV, as in HSE06. The band gap in HSE06 is 4.40 eV, and without phonons nothing is absorbed between the two.", "The transition across r²SCAN+rVV10's least direct gap, at the zone-boundary point k = (0.5, 0, 0.5), is weak: its Kane energy 2|p|²/m is 0.08 eV, as a mean over polarisations. The first transition at that point whose mean Kane energy is 1 eV or more lies 1.61 eV higher.", "Some polarisation reaches 1 per μm at 4.45 eV, and at 4.72 eV all of them do, a spread of 0.27 eV. The first polarisation lies at 45° from a and the last at 41° from a, 83° apart.", "Up to 11 eV, the mean ε₂, smoothed by 0.1 eV, has 5 peaks, of which the lowest in energy and the most prominent are 3.4 at 5.6 eV, 2.4 at 6.6 eV, 1.9 at 8.6 eV and 2.0 at 9.2 eV.", "The remaining notes are on the crystal's structure and ground state.", "Its volume ends 6% smaller than in the measured structure from which it began. The calculation leaves out thermal and zero-point expansion."]}, "run_times": {"this_property": ["HSE06 single point with band energies (22 atoms, 36 k-points, bands at 8 k-points): 13 s on 16 vCPUs (AMD EPYC).", "r²SCAN+rVV10 single point with independent-particle optics (22 atoms, 96 k-points, 48-point k-mesh for the optics, 89 bands, k·p interpolation between the k-points): 22 s on 16 vCPUs (AMD EPYC).", "r²SCAN+rVV10 single point with independent-particle optics (22 atoms, 96 k-points, 1 k-point for the optics, 31 empty bands): 12 s on 16 vCPUs (AMD EPYC).", "Together these used 13 vCPU-minutes."]}}